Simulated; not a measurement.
{"formula": "U2As", "space_group": "P2_1/m", "property": "Bader charges", "method": {"name": "r²SCAN, with Bader's analysis of the density", "program": "our DFT code", "known_error": "In our tests on over 100 crystals, our DFT code's and VASP's mean charges of an element differed by 0.01 e in the median, and by about 0.3 e at most, in perchlorates, where our DFT code's match a calculation with all the electrons."}, "notes": ["Sites are numbered by element in the order of the structure's list, and are given only where an element's atoms differ by 0.05 e or more.", "A Bader charge is not an oxidation state: in a salt it's usually smaller, and in an alloy it also counts how the atoms share the space.", "Our own script averages the atoms' charges, and gives any maximum of the density on a bond between two like atoms of a non-metal or metalloid to those atoms.", "Electrons between the atoms, as in an electride, count as an atom's unless the density has a maximum there.", "The values leave out spin–orbit coupling.", "The remaining notes are on the crystal's structure and ground state.", "A partly filled 5f shell has several states in r²SCAN, and a calculation can end in one that is up to 0.1 eV per atom above the lowest, with another gap and another ranking of the magnetic orders. In our tests, r²SCAN's volumes for metals with moments on uranium ran from 4% too small to 7% too large.", "DFT can miss strong correlation in the 5f bands of uranium, so the real states at the Fermi level may be quite different.", "r²SCAN can give a metal moments that are too large, or that the real one lacks, and can choose the wrong order."], "caution": "The crystal's structure or ground state is in some doubt; see the notes after the results.", "structure": {"cell": {"a": 3.858, "b": 4.47, "c": 7.669, "beta": 96.75}, "sites": [["U", "2e", 0.1365, 0.25, 0.4656], ["U", "2e", 0.7889, 0.25, 0.1623], ["As", "2e", 0.6866, 0.25, 0.7758]], "relaxed_in": "r²SCAN", "starting_structure": "a calculated one from the Alexandria database"}, "values": {"mean_charges_e": {"U": 0.69, "As": -1.38}, "charges_of_unlike_sites_e": {"U1": 0.35, "U2": 1.03}, "mean_basin_volumes_Å3": {"U": 21.3, "As": 23.1}}, "ground_state": {"method": "r²SCAN", "program": "our DFT code", "energy_above_hull_meV_per_atom": 135, "magnetic_order": "ferromagnetic"}, "notes_on_the_results": {"notes": ["The remaining notes are on the crystal's structure and ground state.", "The ground state's moments on uranium are the spins alone, without the orbital moments that spin–orbit coupling brings. The real moments on uranium, and their order, may be quite different, and in many such metals they vanish."]}, "run_times": {"this_property": ["Our DFT code, r²SCAN single point with Bader charges (6 atoms, 756 k-points, spin-polarised): 2.2 min on 16 vCPUs (Intel Xeon)."]}}